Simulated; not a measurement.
{"subject": "wurtzite CdS with I on 6.25% of the S sites (1.2×10²¹ cm⁻³)", "series": ["Dopants on 6.25% of the S sites of wurtzite CdS (1.2×10²¹ cm⁻³)", "I on S in wurtzite CdS"], "host": {"name": "wurtzite CdS", "space_group": "P6_3mc", "conventional_vectors_ang": {"a": [2.072, 3.588, 0.0], "b": [2.072, -3.588, 0.0], "c": [0.0, 0.0, -6.736]}, "about": "Its lattice was relaxed beforehand in our DFT code, with r²SCAN+rVV10.", "conduction_edge_at": "Γ", "valence_edge_at": "Γ"}, "cell": {"about": "One neutral dopant in a periodic cell with the undoped lattice, so the dopants form an ordered array, all of them substitutional, with no pairs, clusters or compensating defects. It doesn't show whether so much can be dissolved, or how much of it would be active in a real sample. In particular, one neutral dopant can't form a negative DX centre by taking another's electron.", "formula": "Cd16S15I", "nearest_dopants_apart_ang": 8.3, "vectors_ang": [[4.144, 7.177, 0.0], [-4.144, 7.177, 0.0], [0.0, 0.0, 13.472]]}, "structure": {"method": "r²SCAN in VASP 6.6.1 (our patched build), on a k-mesh of 4×4×4, shifted off Γ, with our own optimiser. PBEsol first relaxed 6 starts with no symmetry in a cell of 72 atoms: the dopant on its site, with its neighbours moved out or in, with a bond broken in either of two ways, and shaken. r²SCAN then relaxed the lowest few there, each with the symmetry that it nearly had, and the best once more with no symmetry and a bond stretched. The lowest, and up to three others that might be lower at this concentration, were then relaxed in this cell. A form with less symmetry is taken only if it's lower by about 0.03 eV. In r²SCAN, a dopant whose valence differs from the replaced atom's began with a moment, and unless one is given lost it, or was lower without it. A hybrid's own relaxation, which wasn't run, might trap a carrier that this leaves free.", "site": "S site, beside 4 Cd", "point_group": "3m", "keeps_the_site's_symmetry": true, "dopant's_move_ang": 0.09, "bonds_ang": ["Cd 2.909", "Cd 2.909", "Cd 2.909", "Cd 2.992"], "the_replaced_atom's_bonds_ang": ["Cd 2.532", "Cd 2.532", "Cd 2.532", "Cd 2.538"], "atoms_near_the_dopant_ang": ["I 0.000 0.000 0.000", "Cd 0.000 2.711 1.057", "Cd 2.347 -1.355 1.057", "Cd -2.347 -1.355 1.057", "Cd 0.000 0.000 -2.992", "S 0.000 2.451 -3.326", "S 2.123 -1.226 -3.326", "S -2.123 -1.226 -3.326"]}, "lattice_strain": {"method": "r²SCAN in VASP 6.6.1 (our patched build): the doped cell's stress, less the undoped cell's and corrected for the plane waves' cutoff and the forces left on its atoms, over the host's stiffness. This is the strain that would free the cell, to first order, averaged over the dopant's orientations. It includes the free carriers' own effect. The bands below are at the undoped lattice, and the gap's further change is the undoped host's under this strain, in r²SCAN.", "known_error": "Against measured lattices, for 17 dopants in Si, Ge, diamond, GaAs, GaSb and two oxides, the median error in the strain over the dopants' density was 0.25 Å³, or 9%, with every sign right, which passed our check. In those oxides, Nb's in SrTiO₃ was 1% too large, and Sn's in In₂O₃ 37% too small. It has no layered host.", "mean_linear_strain_percent": 1.138, "by_axis_percent": {"across c": 0.954, "along c": 1.507}, "linear_strain_over_the_dopants'_density_ang3": 9.12, "gap's_further_change_eV": -0.094}, "bands": {"method": "Each method is a self-consistent run in VASP 6.6.1 (our patched build) on the structure above, with a Gaussian smearing of 0.08 eV and no spin–orbit coupling. Our own script unfolds its orbitals by projecting them on the host's Bloch states. A doped cell's band edge is where most of the weight of the host's edge state has gone, so the dopant's own states may lie in the gap beyond it. Where the dopant splits degenerate states, an edge or valley is the mean of those that fold onto one k-point of the cell. Changes are from the same cell with no dopant, and an edge's own shift is against the mean potential at the cores of the host's atoms beyond the dopant's neighbours. A share on an atom is that of the weight within all the atoms' spheres. Carriers count as free where over half of their orbital (or 35%, if that gives a whole number of them) lies on the host's few states nearest the edge, or nearly all on its nearest dozen, and the edge itself holds some. Two filled orbitals that share one such state evenly count as one. The plane waves reach 330 eV, with the PAW files Cd_GW, I_GW and S_GW. The undoped host's Fermi surface for that many carriers comes from fine k-meshes of its primitive cell, in the same method, at 0 K, and gives the rigid bands' values. The unfolded band's shift and slope at one pair of k-points then give the values with the dopant, and those with the same carriers in a uniform background in its place. Those points lie away from the array's Bragg planes, on HSE06's surface for the nearest of 0.5, 1, 2 or 3 carriers in the cell. An ordered array also slows an orbital just by mixing in the host's states that it folds nearby, as a random alloy wouldn't. So the slope is divided by that which the same mixture of up to 14 of the nearest would have in the rigid bands. The Fermi level and the edges keep the array's repulsion between those states, except among nearly level ones, whose mean is taken. The optical mass is ne²/ε₀ωp², with ωp unscreened, so a measured plasma edge lies lower by about √ε∞. It has no enhancement by phonons. None of these functionals has the carriers' dynamical screening, which narrows a real doped crystal's gap, and only the hybrid has part of their exchange. The absorption edge is the lowest vertical transition that the carriers don't block, whether or not it's allowed, with no excitons or band tails. The band that holds no carriers is taken to shift as its edge does. The array folds host states near the conduction edge onto each other, and the dopant's self-consistent potential mixes them. The scattering potential is the root-mean-square matrix element between those that first become nearly level, about 0.85 eV from the edge and 0.47 Å⁻¹ apart, times the cell's volume. Where a second band is nearly level at the same wavevector, the mean includes the element with it too, which may be zero by symmetry. In the Born approximation the rate of scattering between them goes as its square. It isn't a mobility, and says nothing of scattering between other states. It's left out where the dopant mixes them strongly with further levels.", "known_error": "The masses missed our check against measured plasma energies: for 10 pairs of host and dopant, HSE06's median error was 32%, and the meta-GGAs' 19 to 34%. In HSE06, Mo in In₂O₃ got no mass, and counts as a miss. P in Ge was within 1%, Sn in In₂O₃ about 10% too light, C in GaAs 45% too heavy, and Nb in SrTiO₃ 65% too light. Two labs' masses for Al in ZnO themselves differ by a factor of 1.8. The rise of the absorption edge, or of the Fermi level over the valence edge, missed our check: for 10 donors in oxides and GaN, HSE06's was always above the measured one, by a median of 0.24 eV, or 82%, and the meta-GGAs' by 0.23 to 0.29 eV. It had the right order in 39 of the 41 pairs of one lab's samples that differ by over 0.05 eV. The gap's narrowing by carriers missed our check: for Si in β-Ga₂O₃ and Zn in GaAs, HSE06 gave only about 12% of that inferred from measurements, and the meta-GGAs about 5%. In our tests on F in ZnO and Al in Si, a cutoff of 620 eV with finer grids moved the meta-GGAs' change of gap, Fermi level and mass by at most 1%. For Al in 54 atoms of Si, a finer k-mesh moved HSE06's by 3%, 1% and under 1%. The array's shape matters. For 147 dopants in two shapes of cell, scaled to one concentration, r²SCAN's change of gap differed by a median of 0.012 eV (28% of it), and for one in ten by over 0.04 eV, or more than its own size. Between two shapes of cell, for 120 donors and acceptors in r²SCAN, the dopant's effect on the Fermi level differed by a median of 0.006 eV (2% of its depth), and for one in ten by over 0.04 eV (9%). Its effect on the mass differed by under 4% of the mass for nine in ten.", "HSE06, a screened hybrid": {"k_mesh": "3×3×3, through Γ", "spin": "It was run without spin.", "outcome": "Each dopant gives 1 free electron to the host's conduction band, or 1.2×10²¹ cm⁻³.", "undoped_gap_eV": 2.215, "gap_change_eV": -0.144, "conduction_edge": {"shift_eV": -0.182, "weight_kept_percent": 95, "on_the_dopant_percent": 1.4}, "valence_edge": {"shift_eV": -0.037, "weight_kept_percent": 91, "on_the_dopant_percent": 1.6}, "free_electrons": {"with_the_dopant": {"fermi_level_above_the_conduction_edge_eV": 1.382, "fermi_level_above_the_valence_edge_eV": 3.453, "absorption_edge's_rise_eV": 1.491, "optical_mass_in_electron_masses": 0.477, "unscreened_plasma_energy_eV": 1.9}, "undoped_in_a_uniform_background": {"gap_change_eV": -0.145, "fermi_level_above_the_conduction_edge_eV": 1.424, "absorption_edge's_rise_eV": 1.532, "optical_mass_in_electron_masses": 0.469, "unscreened_plasma_energy_eV": 1.92}, "undoped_with_rigid_bands": {"fermi_level_above_the_conduction_edge_eV": 1.377, "absorption_edge's_rise_eV": 1.63, "optical_mass_in_electron_masses": 0.481, "optical_mass_by_axis": {"across c": 0.492, "along c": 0.459}, "unscreened_plasma_energy_eV": 1.89, "states_at_the_fermi_level_per_eV_cm3": 2.2e+21}}, "band_at_the_fermi_surface": {"slope_over_the_undoped_band's": 1.01, "with_only_the_seven_nearest_put_down_to_the_array": 0.99, "with_the_array's_own_slowing": 0.97, "weight_kept_percent": 89, "on_the_dopant_percent": 1.8, "mostly_in_its_shell": "p", "on_the_replaced_atom_when_undoped_percent": 3.4}, "scattering_potential_for_electrons_eV_ang3": 62.0}, "r²SCAN, a meta-GGA": {"k_mesh": "6×6×6, shifted off Γ", "spin": "It was run without spin.", "outcome": "Each dopant gives 1 free electron to the host's conduction band, or 1.2×10²¹ cm⁻³.", "undoped_gap_eV": 1.659, "gap_change_eV": -0.036, "conduction_edge": {"shift_eV": -0.066, "weight_kept_percent": 96, "on_the_dopant_percent": 1.3}, "valence_edge": {"shift_eV": -0.03, "weight_kept_percent": 90, "on_the_dopant_percent": 1.3}, "free_electrons": {"with_the_dopant": {"fermi_level_above_the_conduction_edge_eV": 1.318, "fermi_level_above_the_valence_edge_eV": 2.941, "absorption_edge's_rise_eV": 1.511, "optical_mass_in_electron_masses": 0.516, "unscreened_plasma_energy_eV": 1.83}, "undoped_in_a_uniform_background": {"gap_change_eV": -0.037, "fermi_level_above_the_conduction_edge_eV": 1.357, "absorption_edge's_rise_eV": 1.548, "optical_mass_in_electron_masses": 0.506, "unscreened_plasma_energy_eV": 1.84}, "undoped_with_rigid_bands": {"fermi_level_above_the_conduction_edge_eV": 1.348, "absorption_edge's_rise_eV": 1.576, "optical_mass_in_electron_masses": 0.507, "optical_mass_by_axis": {"across c": 0.519, "along c": 0.486}, "unscreened_plasma_energy_eV": 1.84, "states_at_the_fermi_level_per_eV_cm3": 2.3e+21}, "rigid_bands'_change_with_spin_orbit_coupling": {"fermi_level's_depth_eV": -0.002, "optical_mass_percent": 0}}, "band_at_the_fermi_surface": {"slope_over_the_undoped_band's": 0.98, "with_only_the_seven_nearest_put_down_to_the_array": 0.97, "with_the_array's_own_slowing": 0.95, "weight_kept_percent": 89, "on_the_dopant_percent": 1.8, "mostly_in_its_shell": "p", "on_the_replaced_atom_when_undoped_percent": 3.4}, "scattering_potential_for_electrons_eV_ang3": 46.0}, "TASK, a meta-GGA made for band gaps": {"k_mesh": "6×6×6, shifted off Γ", "spin": "It was run without spin.", "outcome": "Each dopant gives 1 free electron to the host's conduction band, or 1.2×10²¹ cm⁻³.", "undoped_gap_eV": 2.784, "gap_change_eV": -0.136, "conduction_edge": {"shift_eV": -0.162, "weight_kept_percent": 93, "on_the_dopant_percent": 1.0}, "valence_edge": {"shift_eV": -0.025, "weight_kept_percent": 92, "on_the_dopant_percent": 1.4}, "free_electrons": {"with_the_dopant": {"fermi_level_above_the_conduction_edge_eV": 1.176, "fermi_level_above_the_valence_edge_eV": 3.824, "absorption_edge's_rise_eV": 1.148, "optical_mass_in_electron_masses": 0.531, "unscreened_plasma_energy_eV": 1.8}, "undoped_in_a_uniform_background": {"gap_change_eV": -0.106, "fermi_level_above_the_conduction_edge_eV": 1.227, "absorption_edge's_rise_eV": 1.23, "optical_mass_in_electron_masses": 0.52, "unscreened_plasma_energy_eV": 1.82}, "undoped_with_rigid_bands": {"fermi_level_above_the_conduction_edge_eV": 1.203, "absorption_edge's_rise_eV": 1.312, "optical_mass_in_electron_masses": 0.529, "optical_mass_by_axis": {"across c": 0.548, "along c": 0.494}, "unscreened_plasma_energy_eV": 1.8, "states_at_the_fermi_level_per_eV_cm3": 2.4e+21}}, "band_at_the_fermi_surface": {"slope_over_the_undoped_band's": 1.0, "with_only_the_seven_nearest_put_down_to_the_array": 0.97, "with_the_array's_own_slowing": 0.93, "weight_kept_percent": 83, "on_the_dopant_percent": 1.4, "mostly_in_its_shell": "p", "on_the_replaced_atom_when_undoped_percent": 3.0}, "scattering_potential_for_electrons_eV_ang3": 88.0}, "LAK, a meta-GGA made for gaps and bonding": {"k_mesh": "6×6×6, shifted off Γ", "spin": "It was run without spin.", "outcome": "Each dopant gives 1 free electron to the host's conduction band, or 1.2×10²¹ cm⁻³.", "undoped_gap_eV": 2.002, "gap_change_eV": -0.009, "conduction_edge": {"shift_eV": -0.043, "weight_kept_percent": 96, "on_the_dopant_percent": 1.4}, "valence_edge": {"shift_eV": -0.033, "weight_kept_percent": 90, "on_the_dopant_percent": 1.3}, "free_electrons": {"with_the_dopant": {"fermi_level_above_the_conduction_edge_eV": 1.249, "fermi_level_above_the_valence_edge_eV": 3.242, "absorption_edge's_rise_eV": 1.472, "optical_mass_in_electron_masses": 0.521, "unscreened_plasma_energy_eV": 1.82}, "undoped_in_a_uniform_background": {"gap_change_eV": -0.003, "fermi_level_above_the_conduction_edge_eV": 1.286, "absorption_edge's_rise_eV": 1.515, "optical_mass_in_electron_masses": 0.508, "unscreened_plasma_energy_eV": 1.84}, "undoped_with_rigid_bands": {"fermi_level_above_the_conduction_edge_eV": 1.285, "absorption_edge's_rise_eV": 1.518, "optical_mass_in_electron_masses": 0.508, "optical_mass_by_axis": {"across c": 0.518, "along c": 0.489}, "unscreened_plasma_energy_eV": 1.84, "states_at_the_fermi_level_per_eV_cm3": 2.3e+21}}, "band_at_the_fermi_surface": {"slope_over_the_undoped_band's": 0.97, "with_only_the_seven_nearest_put_down_to_the_array": 0.96, "with_the_array's_own_slowing": 0.94, "weight_kept_percent": 89, "on_the_dopant_percent": 1.8, "mostly_in_its_shell": "p", "on_the_replaced_atom_when_undoped_percent": 3.3}, "scattering_potential_for_electrons_eV_ang3": 53.0}, "agreement": "The methods agree on the number of free carriers. At the undoped lattice the gap narrows in HSE06, r²SCAN and TASK, and changes by no more than 0.01 eV in LAK. Against the rigid bands', the optical mass changes by no more than 8% in HSE06, r²SCAN, TASK and LAK."}, "run_times": ["PBEsol relaxation of a doped cell in VASP, 6 runs (72 atoms): 837 to 1,744 s each on 8 vCPUs (AMD EPYC, Intel Xeon).", "r²SCAN relaxation of a doped cell in VASP, 2 runs (72 atoms): 783 to 3,952 s each on 32 vCPUs (AMD EPYC).", "r²SCAN relaxation of a doped cell in VASP (32 atoms): 762 s on 16 vCPUs (AMD EPYC).", "r²SCAN bands of the doped cell in VASP (32 atoms): 817 s on 16 vCPUs (Intel Xeon).", "r²SCAN stress of the doped cell in VASP (32 atoms): 1,006 s on 16 vCPUs (Intel Xeon).", "r²SCAN stress of the undoped cell in VASP (32 atoms): 961 s on 16 vCPUs (AMD EPYC).", "r²SCAN bands of the undoped cell in VASP (32 atoms): 625 s on 16 vCPUs (AMD EPYC).", "r²SCAN bands of the undoped cell with carriers in a uniform background in VASP (32 atoms): 405 s on 16 vCPUs (AMD EPYC).", "TASK bands of the doped cell in VASP (32 atoms): 683 s on 16 vCPUs (AMD EPYC).", "TASK bands of the undoped cell in VASP (32 atoms): 561 s on 16 vCPUs (Intel Xeon).", "TASK bands of the undoped cell with carriers in a uniform background in VASP (32 atoms): 552 s on 16 vCPUs (Intel Xeon).", "LAK bands of the doped cell in VASP (32 atoms): 869 s on 16 vCPUs (AMD EPYC).", "LAK bands of the undoped cell in VASP (32 atoms): 917 s on 16 vCPUs (AMD EPYC).", "LAK bands of the undoped cell with carriers in a uniform background in VASP (32 atoms): 751 s on 16 vCPUs (AMD EPYC).", "HSE06 bands of the doped cell in VASP (32 atoms): 9,374 s on 32 vCPUs (AMD EPYC).", "HSE06 bands of the undoped cell in VASP (32 atoms): 6,590 s on 32 vCPUs (AMD EPYC).", "HSE06 bands of the undoped cell with carriers in a uniform background in VASP (32 atoms): 5,479 s on 32 vCPUs (AMD EPYC)."]}